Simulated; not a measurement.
{"material": "amorphous Zr₀.₉La₀.₁O₁.₉₅ on GaN", "family": "amorphous insulators on GaN and silicon carbide", "design": {"channel": "GaN", "host": "Zr", "guest": "La", "share": 0.1, "nitrogen": 0}, "what": "one periodic stack of amorphous Zr₀.₉La₀.₁O₁.₉₅ and GaN(0001), with two interfaces", "formula": "Ga120La4Zr32H18N120O79", "method": "Quenched from the melt with the learned potential PET-MAD, and partly relaxed in r²SCAN with the channel's inner planes held. The barriers use this stack's line-up, HSE06 edges for the channel, and dielectric-dependent PBE0 edges for the vibrating glass. The channel is two mirrored halves, whose backs are capped with hydrogen and face each other across a gap.", "check_against_measurements": {"summary": "Barriers for holes were compared with 18 photoemission values from three groups, mostly of simple oxides on GaN. A change of insulator within one group's values was 0.63 eV off, against 1.03 eV for predicting no change, but among the metal oxides alone it was hardly better than predicting no change. Barriers for electrons failed the same check (1.6 eV off, no better than no change), and oxynitrides, the interface's own dipole and the other properties are unchecked.", "properties": {"barrier for holes": {"bar": "missed, with an error in a change of 0.63 eV, where 0.5 was allowed and predicting no change gives 1.03", "least_change_taken_as_resolved": "0.65 eV"}}, "failed": {"barrier for electrons": "an error in a change of 1.63 eV, against a bar of 0.50 and 1.60 for predicting no change"}}, "known_limit": "Against 12 measured cases on GaN and SiC, ten of this method's conduction edges were within about 0.8 eV, as often high as low. MgO's was about 3 eV too low, and that of an oxide of Al and Ti 1.5 eV too high. So a change in the barrier for electrons between insulators was no better than predicting none.", "caveats": ["By our own rule, a cell is partly crystallised if its cations' strongest Bragg peak is over half a perfect crystal's. Glassy ones have 0.15 to 0.4 of it, and some lie between.", "The hybrid's gaps of these glasses can miss those of real films by about 2 eV either way. Silica's is 9.9 eV against a measured 8.9 (Afanas'ev and Stesmans, 2000), and MgO's barriers on GaN are 2.3 eV for holes and 0.1 for electrons, against a measured 1.2 and 2.8 (Supardan and colleagues, 2019)."], "against_photoemission": "This very pair wasn't compared. In the check's ZrO₂ on GaN, the insulator's conduction edge over the channel's valence edge is 0.32 eV below one group's measured value, and the barrier for holes is 0.75 eV above one group's measured value. This design may miss by another amount.", "quench_ps": 13.8, "partly_crystallised": false, "strongest_bragg_peak_of_the_cations": 0.305, "barriers_ev": {"electrons": 1.279, "holes": 1.129}, "r2scan_gap_at_one_k_point_ev": 2.208, "largest_force_left_ev_angstrom": 0.02, "structure_from_learned_potential": {"lattice_angstrom": [[9.567, 5.524, 0.0], [-9.567, 5.524, 0.0], [0.0, 0.0, 45.051]], "sites_fractional": [["Ga", 0.0019, 0.4971, 0.6238], ["Ga", 0.1695, 0.8352, 0.6217], ["Ga", 0.0027, 0.9981, 0.6203], ["Ga", 0.1693, 0.3285, 0.6227], ["Ga", 0.3339, 0.6654, 0.6227], ["Ga", 0.3368, 0.1664, 0.6235], ["Ga", 0.5017, 0.4989, 0.6225], ["Ga", 0.6673, 0.8296, 0.62], ["Ga", 0.5006, 0.9977, 0.6248], ["Ga", 0.6661, 0.3293, 0.6232], ["Ga", 0.8352, 0.6593, 0.62], ["Ga", 0.8346, 0.1661, 0.6233], ["N", 0.1666, 0.6645, 0.6089], ["N", 0.3388, 0.0024, 0.6085], ["N", 0.1697, 0.1638, 0.608], ["N", 0.3338, 0.4982, 0.6091], ["N", 0.5008, 0.8329, 0.6085], ["N", 0.5018, 0.3329, 0.6086], ["N", 0.6686, 0.6619, 0.6073], ["N", 0.8351, 0.0001, 0.6086], ["N", 0.6667, 0.163, 0.6093], ["N", 0.8343, 0.4923, 0.6084], ["N", 0.0006, 0.8301, 0.6075], ["N", 0.0028, 0.3312, 0.609], ["Ga", 0.1662, 0.6658, 0.5654], ["Ga", 0.3349, 0.0011, 0.5654], ["Ga", 0.1678, 0.1669, 0.5649], ["Ga", 0.3335, 0.4999, 0.5654], ["Ga", 0.4994, 0.8339, 0.5652], ["Ga", 0.5002, 0.3332, 0.5654], ["Ga", 0.6666, 0.6655, 0.5644], ["Ga", 0.8337, 0.0007, 0.5649], ["Ga", 0.6663, 0.1658, 0.5657], ["Ga", 0.8334, 0.498, 0.565], ["Ga", 0.0005, 0.8329, 0.5644], ["Ga", 0.0004, 0.333, 0.5656], ["N", 0.0, 0.5, 0.5509], ["N", 0.1667, 0.8333, 0.5509], ["N", 0.0, 0.0, 0.5509], ["N", 0.1667, 0.3333, 0.5509], ["N", 0.3333, 0.6667, 0.5509], ["N", 0.3333, 0.1667, 0.5509], ["N", 0.5, 0.5, 0.5509], ["N", 0.6667, 0.8333, 0.5509], ["N", 0.5, 0.0, 0.5509], ["N", 0.6667, 0.3333, 0.5509], ["N", 0.8333, 0.6667, 0.5509], ["N", 0.8333, 0.1667, 0.5509], ["Ga", 0.0, 0.5, 0.5075], ["Ga", 0.1667, 0.8333, 0.5075], ["Ga", 0.0, 0.0, 0.5075], ["Ga", 0.1667, 0.3333, 0.5075], ["Ga", 0.3333, 0.6667, 0.5075], ["Ga", 0.3333, 0.1667, 0.5075], ["Ga", 0.5, 0.5, 0.5075], ["Ga", 0.6667, 0.8333, 0.5075], ["Ga", 0.5, 0.0, 0.5075], ["Ga", 0.6667, 0.3333, 0.5075], ["Ga", 0.8333, 0.6667, 0.5075], ["Ga", 0.8333, 0.1667, 0.5075], ["N", 0.1667, 0.6667, 0.4933], ["N", 0.3333, 1.0, 0.4933], ["N", 0.1667, 0.1667, 0.4933], ["N", 0.3333, 0.5, 0.4933], ["N", 0.5, 0.8333, 0.4933], ["N", 0.5, 0.3333, 0.4933], ["N", 0.6667, 0.6667, 0.4933], ["N", 0.8333, 1.0, 0.4933], ["N", 0.6667, 0.1667, 0.4933], ["N", 0.8333, 0.5, 0.4933], ["N", 0.0, 0.8333, 0.4933], ["N", 1.0, 0.3333, 0.4933], ["Ga", 0.1667, 0.6667, 0.4498], ["Ga", 0.3333, 1.0, 0.4498], ["Ga", 0.1667, 0.1667, 0.4498], ["Ga", 0.3333, 0.5, 0.4498], ["Ga", 0.5, 0.8333, 0.4498], ["Ga", 0.5, 0.3333, 0.4498], ["Ga", 0.6667, 0.6667, 0.4498], ["Ga", 0.8333, 1.0, 0.4498], ["Ga", 0.6667, 0.1667, 0.4498], ["Ga", 0.8333, 0.5, 0.4498], ["Ga", 0.0, 0.8333, 0.4498], ["Ga", 1.0, 0.3333, 0.4498], ["N", 0.0, 0.5, 0.4356], ["N", 0.1667, 0.8333, 0.4356], ["N", 0.0, 0.0, 0.4356], ["N", 0.1667, 0.3333, 0.4356], ["N", 0.3333, 0.6667, 0.4356], ["N", 0.3333, 0.1667, 0.4356], ["N", 0.5, 0.5, 0.4356], ["N", 0.6667, 0.8333, 0.4356], ["N", 0.5, 0.0, 0.4356], ["N", 0.6667, 0.3333, 0.4356], ["N", 0.8333, 0.6667, 0.4356], ["N", 0.8333, 0.1667, 0.4356], ["Ga", 0.0, 0.5, 0.3922], ["Ga", 0.1667, 0.8333, 0.3922], ["Ga", 0.0, 0.0, 0.3922], ["Ga", 0.1667, 0.3333, 0.3922], ["Ga", 0.3333, 0.6667, 0.3922], ["Ga", 0.3333, 0.1667, 0.3922], ["Ga", 0.5, 0.5, 0.3922], ["Ga", 0.6667, 0.8333, 0.3922], ["Ga", 0.5, 0.0, 0.3922], ["Ga", 0.6667, 0.3333, 0.3922], ["Ga", 0.8333, 0.6667, 0.3922], ["Ga", 0.8333, 0.1667, 0.3922], ["N", 0.1667, 0.6667, 0.378], ["N", 0.3333, 1.0, 0.378], ["N", 0.1667, 0.1667, 0.378], ["N", 0.3333, 0.5, 0.378], ["N", 0.5, 0.8333, 0.378], ["N", 0.5, 0.3333, 0.378], ["N", 0.6667, 0.6667, 0.378], ["N", 0.8333, 1.0, 0.378], ["N", 0.6667, 0.1667, 0.378], ["N", 0.8333, 0.5, 0.378], ["N", 0.0, 0.8333, 0.378], ["N", 1.0, 0.3333, 0.378], ["H", 0.3333, 1.0, 0.3553], ["H", 0.1667, 0.1667, 0.3553], ["H", 0.3333, 0.5, 0.3553], ["H", 0.5, 0.8333, 0.3553], ["H", 0.6667, 0.6667, 0.3553], ["H", 0.6667, 0.1667, 0.3553], ["H", 0.8333, 0.5, 0.3553], ["H", 0.0, 0.8333, 0.3553], ["H", 1.0, 0.3333, 0.3553], ["Ga", 0.0027, 0.5034, 0.9981], ["Ga", 0.166, 0.8288, 0.0017], ["Ga", 0.0176, 0.0036, 0.9994], ["Ga", 0.1672, 0.3372, 0.9991], ["Ga", 0.3381, 0.6712, 0.0004], ["Ga", 0.3408, 0.1784, 0.0024], ["Ga", 0.5011, 0.5046, 0.9993], ["Ga", 0.6676, 0.8337, 0.001], ["Ga", 0.4977, 0.007, 0.997], ["Ga", 0.6747, 0.3377, 0.0006], ["Ga", 0.8307, 0.6655, 0.001], ["Ga", 0.8275, 0.1606, 0.9978], ["N", 0.1686, 0.6643, 0.0145], ["N", 0.3312, 0.0031, 0.0138], ["N", 0.1713, 0.1737, 0.0148], ["N", 0.3336, 0.5029, 0.0143], ["N", 0.5023, 0.8424, 0.0133], ["N", 0.5094, 0.342, 0.0143], ["N", 0.6661, 0.6664, 0.0153], ["N", 0.843, 0.0005, 0.0122], ["N", 0.6648, 0.1661, 0.0141], ["N", 0.8395, 0.5038, 0.0146], ["N", 0.0003, 0.8309, 0.0145], ["N", 0.9958, 0.3321, 0.0117], ["Ga", 0.1666, 0.6655, 0.0578], ["Ga", 0.334, 0.0005, 0.0575], ["Ga", 0.1668, 0.1675, 0.0579], ["Ga", 0.3334, 0.5002, 0.0574], ["Ga", 0.5003, 0.8353, 0.0571], ["Ga", 0.5022, 0.3356, 0.0578], ["Ga", 0.6664, 0.6662, 0.058], ["Ga", 0.8352, 0.0006, 0.0566], ["Ga", 0.6661, 0.1661, 0.0572], ["Ga", 0.8347, 0.5005, 0.0577], ["Ga", 0.9998, 0.8331, 0.0578], ["Ga", 0.999, 0.3331, 0.0563], ["N", 0.0, 0.5, 0.0719], ["N", 0.1667, 0.8333, 0.0719], ["N", 0.0, 0.0, 0.0719], ["N", 0.1667, 0.3333, 0.0719], ["N", 0.3333, 0.6667, 0.0719], ["N", 0.3333, 0.1667, 0.0719], ["N", 0.5, 0.5, 0.0719], ["N", 0.6667, 0.8333, 0.0719], ["N", 0.5, 0.0, 0.0719], ["N", 0.6667, 0.3333, 0.0719], ["N", 0.8333, 0.6667, 0.0719], ["N", 0.8333, 0.1667, 0.0719], ["Ga", 0.0, 0.5, 0.1153], ["Ga", 0.1667, 0.8333, 0.1153], ["Ga", 0.0, 0.0, 0.1153], ["Ga", 0.1667, 0.3333, 0.1153], ["Ga", 0.3333, 0.6667, 0.1153], ["Ga", 0.3333, 0.1667, 0.1153], ["Ga", 0.5, 0.5, 0.1153], ["Ga", 0.6667, 0.8333, 0.1153], ["Ga", 0.5, 0.0, 0.1153], ["Ga", 0.6667, 0.3333, 0.1153], ["Ga", 0.8333, 0.6667, 0.1153], ["Ga", 0.8333, 0.1667, 0.1153], ["N", 0.1667, 0.6667, 0.1295], ["N", 0.3333, 1.0, 0.1295], ["N", 0.1667, 0.1667, 0.1295], ["N", 0.3333, 0.5, 0.1295], ["N", 0.5, 0.8333, 0.1295], ["N", 0.5, 0.3333, 0.1295], ["N", 0.6667, 0.6667, 0.1295], ["N", 0.8333, 1.0, 0.1295], ["N", 0.6667, 0.1667, 0.1295], ["N", 0.8333, 0.5, 0.1295], ["N", 0.0, 0.8333, 0.1295], ["N", 1.0, 0.3333, 0.1295], ["Ga", 0.1667, 0.6667, 0.1729], ["Ga", 0.3333, 1.0, 0.1729], ["Ga", 0.1667, 0.1667, 0.1729], ["Ga", 0.3333, 0.5, 0.1729], ["Ga", 0.5, 0.8333, 0.1729], ["Ga", 0.5, 0.3333, 0.1729], ["Ga", 0.6667, 0.6667, 0.1729], ["Ga", 0.8333, 1.0, 0.1729], ["Ga", 0.6667, 0.1667, 0.1729], ["Ga", 0.8333, 0.5, 0.1729], ["Ga", 0.0, 0.8333, 0.1729], ["Ga", 1.0, 0.3333, 0.1729], ["N", 0.0, 0.5, 0.1872], ["N", 0.1667, 0.8333, 0.1872], ["N", 0.0, 0.0, 0.1872], ["N", 0.1667, 0.3333, 0.1872], ["N", 0.3333, 0.6667, 0.1872], ["N", 0.3333, 0.1667, 0.1872], ["N", 0.5, 0.5, 0.1872], ["N", 0.6667, 0.8333, 0.1872], ["N", 0.5, 0.0, 0.1872], ["N", 0.6667, 0.3333, 0.1872], ["N", 0.8333, 0.6667, 0.1872], ["N", 0.8333, 0.1667, 0.1872], ["Ga", 0.0, 0.5, 0.2306], ["Ga", 0.1667, 0.8333, 0.2306], ["Ga", 0.0, 0.0, 0.2306], ["Ga", 0.1667, 0.3333, 0.2306], ["Ga", 0.3333, 0.6667, 0.2306], ["Ga", 0.3333, 0.1667, 0.2306], ["Ga", 0.5, 0.5, 0.2306], ["Ga", 0.6667, 0.8333, 0.2306], ["Ga", 0.5, 0.0, 0.2306], ["Ga", 0.6667, 0.3333, 0.2306], ["Ga", 0.8333, 0.6667, 0.2306], ["Ga", 0.8333, 0.1667, 0.2306], ["N", 0.1667, 0.6667, 0.2448], ["N", 0.3333, 1.0, 0.2448], ["N", 0.1667, 0.1667, 0.2448], ["N", 0.3333, 0.5, 0.2448], ["N", 0.5, 0.8333, 0.2448], ["N", 0.5, 0.3333, 0.2448], ["N", 0.6667, 0.6667, 0.2448], ["N", 0.8333, 1.0, 0.2448], ["N", 0.6667, 0.1667, 0.2448], ["N", 0.8333, 0.5, 0.2448], ["N", 0.0, 0.8333, 0.2448], ["N", 1.0, 0.3333, 0.2448], ["H", 0.3333, 1.0, 0.2674], ["H", 0.1667, 0.1667, 0.2674], ["H", 0.3333, 0.5, 0.2674], ["H", 0.5, 0.8333, 0.2674], ["H", 0.6667, 0.6667, 0.2674], ["H", 0.6667, 0.1667, 0.2674], ["H", 0.8333, 0.5, 0.2674], ["H", 0.0, 0.8333, 0.2674], ["H", 1.0, 0.3333, 0.2674], ["O", 0.6507, 0.7964, 0.9614], ["Zr", 0.3873, 0.9896, 0.8652], ["Zr", 0.2989, 0.3932, 0.7503], ["O", 0.4728, 0.043, 0.9561], ["Zr", 0.5126, 0.3542, 0.6919], ["O", 0.6815, 0.0455, 0.7251], ["O", 0.0176, 0.5383, 0.9556], ["O", 0.6528, 0.8377, 0.7648], ["O", 0.1185, 0.682, 0.7099], ["O", 0.5555, 0.4688, 0.8485], ["O", 0.3553, 0.2062, 0.961], ["O", 0.9265, 0.7497, 0.7154], ["O", 0.5139, 0.971, 0.8356], ["O", 0.1761, 0.9783, 0.8562], ["O", 0.1979, 0.8568, 0.6613], ["Zr", 0.6671, 0.162, 0.8062], ["O", 0.8506, 0.6523, 0.6614], ["O", 0.9525, 0.7784, 0.8342], ["Zr", 0.0173, 0.3633, 0.8841], ["O", 0.9896, 0.2211, 0.8527], ["O", 0.7013, 0.7684, 0.7128], ["O", 0.3303, 0.4233, 0.7948], ["O", 0.1779, 0.3366, 0.8964], ["Zr", 0.201, 0.6847, 0.9298], ["Zr", 0.9046, 0.5512, 0.6983], ["O", 0.7384, 0.0154, 0.8078], ["O", 0.1757, 0.0071, 0.7271], ["Zr", 0.4347, 0.3103, 0.8124], ["Zr", 0.4986, 0.6752, 0.9314], ["Zr", 0.6609, 0.347, 0.8619], ["O", 0.3006, 0.1062, 0.7941], ["O", 0.9466, 0.0077, 0.8888], ["La", 0.7088, 0.6311, 0.751], ["O", 0.2541, 0.142, 0.9075], ["O", 0.1641, 0.4853, 0.8473], ["Zr", 0.2617, 0.0131, 0.9411], ["O", 0.1873, 0.8213, 0.9606], ["Zr", 0.5125, 0.903, 0.7498], ["O", 0.8177, 0.6522, 0.9597], ["Zr", 0.8474, 0.8117, 0.6822], ["O", 0.3453, 0.6846, 0.9586], ["Zr", 0.1272, 0.1288, 0.8708], ["O", 0.8466, 0.2269, 0.9047], ["O", 0.4525, 0.4972, 0.9042], ["O", 0.9982, 0.4825, 0.6651], ["Zr", 0.1044, 0.9399, 0.8091], ["O", 0.7007, 0.3694, 0.906], ["Zr", 0.6637, 0.1534, 0.6919], ["O", 0.3186, 0.2688, 0.7181], ["Zr", 0.0184, 0.3182, 0.6899], ["O", 0.5465, 0.0634, 0.8952], ["O", 0.6744, 0.8011, 0.6601], ["Zr", 0.7372, 0.653, 0.8394], ["O", 0.2331, 0.8619, 0.9045], ["O", 0.3374, 0.1881, 0.6645], ["O", 0.1739, 0.3367, 0.9583], ["O", 0.6281, 0.3296, 0.8095], ["La", 0.8558, 0.8733, 0.9324], ["O", 0.3295, 0.9089, 0.7333], ["O", 0.0618, 0.095, 0.8169], ["O", 0.1539, 0.2985, 0.6636], ["Zr", 0.1614, 0.1195, 0.6921], ["Zr", 0.8504, 0.5305, 0.9325], ["O", 0.8353, 0.5436, 0.8567], ["Zr", 0.9858, 0.4173, 0.7567], ["O", 0.0045, 0.1422, 0.711], ["O", 0.6452, 0.8151, 0.9048], ["O", 0.937, 0.5696, 0.7504], ["O", 0.507, 0.9947, 0.667], ["Zr", 0.5122, 0.6707, 0.6903], ["O", 0.8312, 0.1787, 0.6649], ["Zr", 0.3034, 0.8129, 0.6897], ["O", 0.5199, 0.1918, 0.7147], ["Zr", 0.3147, 0.3338, 0.9337], ["O", 0.7534, 0.2422, 0.8472], ["O", 0.7049, 0.8091, 0.8469], ["O", 0.0065, 0.9832, 0.6621], ["O", 0.2194, 0.773, 0.8487], ["Zr", 0.1253, 0.3148, 0.815], ["La", 0.7409, 0.022, 0.8699], ["O", 0.352, 0.6808, 0.6638], ["O", 0.9131, 0.7173, 0.9057], ["O", 0.1437, 0.4316, 0.7261], ["Zr", 0.6657, 0.1765, 0.9332], ["O", 0.4682, 0.5357, 0.7256], ["Zr", 0.2509, 0.6745, 0.8153], ["O", 0.0766, 0.9938, 0.9596], ["O", 0.0922, 0.2632, 0.7699], ["O", 0.7192, 0.3506, 0.9602], ["O", 0.9772, 0.8742, 0.7712], ["O", 0.2757, 0.3128, 0.8445], ["Zr", 0.0359, 0.7328, 0.8712], ["O", 0.4743, 0.5022, 0.9586], ["O", 0.5005, 0.5014, 0.6642], ["O", 0.4104, 0.772, 0.7859], ["Zr", 0.5928, 0.8034, 0.8092], ["O", 0.6564, 0.6507, 0.8004], ["O", 0.6466, 0.3142, 0.6644], ["Zr", 0.3813, 0.1248, 0.75], ["O", 0.1152, 0.4988, 0.7922], ["O", 0.8366, 0.2512, 0.7772], ["La", 0.8853, 0.0444, 0.7623], ["O", 0.7676, 0.1134, 0.959], ["O", 0.1664, 0.7983, 0.7878], ["Zr", 0.098, 0.7981, 0.7459], ["O", 0.5221, 0.0771, 0.7715], ["O", 0.4577, 0.331, 0.7651], ["O", 0.3256, 0.642, 0.9016], ["O", 0.4196, 0.6638, 0.8361], ["O", 0.8664, 0.3491, 0.7135], ["O", 0.4396, 0.7694, 0.7154], ["Zr", 0.354, 0.5122, 0.8678], ["O", 0.6986, 0.4892, 0.7106], ["O", 0.4522, 0.1871, 0.8512], ["O", 0.0341, 0.5618, 0.898]]}, "structure_after_r2scan": {"lattice_angstrom": [[9.567, 5.524, 0.0], [-9.567, 5.524, 0.0], [0.0, 0.0, 45.051]], "sites_fractional": [["Ga", 1.0, 0.4974, 0.624], ["Ga", 0.1679, 0.8352, 0.622], ["Ga", 0.0012, 0.9981, 0.6206], ["Ga", 0.1673, 0.3288, 0.6231], ["Ga", 0.3319, 0.6652, 0.6232], ["Ga", 0.3347, 0.1664, 0.6238], ["Ga", 0.5001, 0.4996, 0.6232], ["Ga", 0.665, 0.8295, 0.6203], ["Ga", 0.4988, 0.9977, 0.6253], ["Ga", 0.6644, 0.3295, 0.6237], ["Ga", 0.8332, 0.6592, 0.6202], ["Ga", 0.8324, 0.1663, 0.624], ["N", 0.1652, 0.6647, 0.6091], ["N", 0.3372, 0.0024, 0.6088], ["N", 0.168, 0.1642, 0.6082], ["N", 0.3324, 0.4982, 0.6094], ["N", 0.4985, 0.8327, 0.6088], ["N", 0.5003, 0.3335, 0.609], ["N", 0.6668, 0.662, 0.6075], ["N", 0.8335, 0.0004, 0.6089], ["N", 0.6649, 0.1632, 0.6095], ["N", 0.8325, 0.4925, 0.6085], ["N", 0.999, 0.8301, 0.6077], ["N", 0.0008, 0.3311, 0.6093], ["Ga", 0.1662, 0.666, 0.5656], ["Ga", 0.3348, 0.0011, 0.5656], ["Ga", 0.1677, 0.1669, 0.565], ["Ga", 0.3332, 0.4998, 0.5656], ["Ga", 0.4992, 0.8339, 0.5654], ["Ga", 0.5001, 0.3334, 0.5656], ["Ga", 0.6663, 0.6654, 0.5646], ["Ga", 0.8335, 0.001, 0.5652], ["Ga", 0.666, 0.1658, 0.5659], ["Ga", 0.8332, 0.4981, 0.5652], ["Ga", 0.0003, 0.833, 0.5646], ["Ga", 0.0001, 0.3331, 0.5658], ["N", 0.0, 0.5, 0.5509], ["N", 0.1667, 0.8333, 0.5509], ["N", 0.0, 0.0, 0.5509], ["N", 0.1667, 0.3333, 0.5509], ["N", 0.3333, 0.6667, 0.5509], ["N", 0.3333, 0.1667, 0.5509], ["N", 0.5, 0.5, 0.5509], ["N", 0.6667, 0.8333, 0.5509], ["N", 0.5, 0.0, 0.5509], ["N", 0.6667, 0.3333, 0.5509], ["N", 0.8333, 0.6667, 0.5509], ["N", 0.8333, 0.1667, 0.5509], ["Ga", 0.0, 0.5, 0.5075], ["Ga", 0.1667, 0.8333, 0.5075], ["Ga", 0.0, 0.0, 0.5075], ["Ga", 0.1667, 0.3333, 0.5075], ["Ga", 0.3333, 0.6667, 0.5075], ["Ga", 0.3333, 0.1667, 0.5075], ["Ga", 0.5, 0.5, 0.5075], ["Ga", 0.6667, 0.8333, 0.5075], ["Ga", 0.5, 0.0, 0.5075], ["Ga", 0.6667, 0.3333, 0.5075], ["Ga", 0.8333, 0.6667, 0.5075], ["Ga", 0.8333, 0.1667, 0.5075], ["N", 0.1667, 0.6667, 0.4933], ["N", 0.3333, 1.0, 0.4933], ["N", 0.1667, 0.1667, 0.4933], ["N", 0.3333, 0.5, 0.4933], ["N", 0.5, 0.8333, 0.4933], ["N", 0.5, 0.3333, 0.4933], ["N", 0.6667, 0.6667, 0.4933], ["N", 0.8333, 1.0, 0.4933], ["N", 0.6667, 0.1667, 0.4933], ["N", 0.8333, 0.5, 0.4933], ["N", 0.0, 0.8333, 0.4933], ["N", 1.0, 0.3333, 0.4933], ["Ga", 0.1667, 0.6667, 0.4498], ["Ga", 0.3333, 1.0, 0.4498], ["Ga", 0.1667, 0.1667, 0.4498], ["Ga", 0.3333, 0.5, 0.4498], ["Ga", 0.5, 0.8333, 0.4498], ["Ga", 0.5, 0.3333, 0.4498], ["Ga", 0.6667, 0.6667, 0.4498], ["Ga", 0.8333, 1.0, 0.4498], ["Ga", 0.6667, 0.1667, 0.4498], ["Ga", 0.8333, 0.5, 0.4498], ["Ga", 0.0, 0.8333, 0.4498], ["Ga", 1.0, 0.3333, 0.4498], ["N", 0.0, 0.5, 0.4356], ["N", 0.1667, 0.8333, 0.4356], ["N", 0.0, 0.0, 0.4356], ["N", 0.1667, 0.3333, 0.4356], ["N", 0.3333, 0.6667, 0.4356], ["N", 0.3333, 0.1667, 0.4356], ["N", 0.5, 0.5, 0.4356], ["N", 0.6667, 0.8333, 0.4356], ["N", 0.5, 0.0, 0.4356], ["N", 0.6667, 0.3333, 0.4356], ["N", 0.8333, 0.6667, 0.4356], ["N", 0.8333, 0.1667, 0.4356], ["Ga", 0.0, 0.5, 0.3922], ["Ga", 0.1667, 0.8333, 0.3922], ["Ga", 0.0, 0.0, 0.3922], ["Ga", 0.1667, 0.3333, 0.3922], ["Ga", 0.3333, 0.6667, 0.3922], ["Ga", 0.3333, 0.1667, 0.3922], ["Ga", 0.5, 0.5, 0.3922], ["Ga", 0.6667, 0.8333, 0.3922], ["Ga", 0.5, 0.0, 0.3922], ["Ga", 0.6667, 0.3333, 0.3922], ["Ga", 0.8333, 0.6667, 0.3922], ["Ga", 0.8333, 0.1667, 0.3922], ["N", 0.1667, 0.6667, 0.378], ["N", 0.3333, 1.0, 0.378], ["N", 0.1667, 0.1667, 0.378], ["N", 0.3333, 0.5, 0.378], ["N", 0.5, 0.8333, 0.378], ["N", 0.5, 0.3333, 0.378], ["N", 0.6667, 0.6667, 0.378], ["N", 0.8333, 1.0, 0.378], ["N", 0.6667, 0.1667, 0.378], ["N", 0.8333, 0.5, 0.378], ["N", 0.0, 0.8333, 0.378], ["N", 1.0, 0.3333, 0.378], ["H", 0.3333, 1.0, 0.3553], ["H", 0.1667, 0.1667, 0.3553], ["H", 0.3333, 0.5, 0.3553], ["H", 0.5, 0.8333, 0.3553], ["H", 0.6667, 0.6667, 0.3553], ["H", 0.6667, 0.1667, 0.3553], ["H", 0.8333, 0.5, 0.3553], ["H", 0.0, 0.8333, 0.3553], ["H", 1.0, 0.3333, 0.3553], ["Ga", 0.0007, 0.5037, 0.998], ["Ga", 0.1645, 0.8293, 0.0018], ["Ga", 0.0152, 0.0034, 0.9995], ["Ga", 0.1649, 0.3366, 0.9995], ["Ga", 0.3358, 0.6713, 0.0004], ["Ga", 0.339, 0.1779, 0.0022], ["Ga", 0.4986, 0.5043, 0.9992], ["Ga", 0.6647, 0.8328, 0.001], ["Ga", 0.496, 0.0074, 0.9972], ["Ga", 0.6737, 0.3381, 0.001], ["Ga", 0.8291, 0.6657, 0.0011], ["Ga", 0.8252, 0.1605, 0.9976], ["N", 0.167, 0.6645, 0.0146], ["N", 0.3297, 0.0034, 0.0141], ["N", 0.1699, 0.1734, 0.015], ["N", 0.3317, 0.5032, 0.0144], ["N", 0.5004, 0.8422, 0.0134], ["N", 0.5076, 0.3418, 0.0142], ["N", 0.664, 0.6658, 0.0153], ["N", 0.8406, 0.0001, 0.0122], ["N", 0.6635, 0.1664, 0.0143], ["N", 0.8385, 0.5045, 0.0148], ["N", 0.9989, 0.831, 0.0147], ["N", 0.9936, 0.3322, 0.0118], ["Ga", 0.1664, 0.6655, 0.0577], ["Ga", 0.3337, 0.0005, 0.0574], ["Ga", 0.1667, 0.1676, 0.0579], ["Ga", 0.3332, 0.5003, 0.0574], ["Ga", 0.4999, 0.8352, 0.0571], ["Ga", 0.5018, 0.3354, 0.0576], ["Ga", 0.666, 0.6659, 0.0579], ["Ga", 0.8349, 0.0005, 0.0565], ["Ga", 0.6659, 0.166, 0.0572], ["Ga", 0.8346, 0.5008, 0.0577], ["Ga", 0.9995, 0.833, 0.0578], ["Ga", 0.9985, 0.3332, 0.0563], ["N", 0.0, 0.5, 0.0719], ["N", 0.1667, 0.8333, 0.0719], ["N", 0.0, 0.0, 0.0719], ["N", 0.1667, 0.3333, 0.0719], ["N", 0.3333, 0.6667, 0.0719], ["N", 0.3333, 0.1667, 0.0719], ["N", 0.5, 0.5, 0.0719], ["N", 0.6667, 0.8333, 0.0719], ["N", 0.5, 0.0, 0.0719], ["N", 0.6667, 0.3333, 0.0719], ["N", 0.8333, 0.6667, 0.0719], ["N", 0.8333, 0.1667, 0.0719], ["Ga", 0.0, 0.5, 0.1153], ["Ga", 0.1667, 0.8333, 0.1153], ["Ga", 0.0, 0.0, 0.1153], ["Ga", 0.1667, 0.3333, 0.1153], ["Ga", 0.3333, 0.6667, 0.1153], ["Ga", 0.3333, 0.1667, 0.1153], ["Ga", 0.5, 0.5, 0.1153], ["Ga", 0.6667, 0.8333, 0.1153], ["Ga", 0.5, 0.0, 0.1153], ["Ga", 0.6667, 0.3333, 0.1153], ["Ga", 0.8333, 0.6667, 0.1153], ["Ga", 0.8333, 0.1667, 0.1153], ["N", 0.1667, 0.6667, 0.1295], ["N", 0.3333, 1.0, 0.1295], ["N", 0.1667, 0.1667, 0.1295], ["N", 0.3333, 0.5, 0.1295], ["N", 0.5, 0.8333, 0.1295], ["N", 0.5, 0.3333, 0.1295], ["N", 0.6667, 0.6667, 0.1295], ["N", 0.8333, 1.0, 0.1295], ["N", 0.6667, 0.1667, 0.1295], ["N", 0.8333, 0.5, 0.1295], ["N", 0.0, 0.8333, 0.1295], ["N", 1.0, 0.3333, 0.1295], ["Ga", 0.1667, 0.6667, 0.1729], ["Ga", 0.3333, 1.0, 0.1729], ["Ga", 0.1667, 0.1667, 0.1729], ["Ga", 0.3333, 0.5, 0.1729], ["Ga", 0.5, 0.8333, 0.1729], ["Ga", 0.5, 0.3333, 0.1729], ["Ga", 0.6667, 0.6667, 0.1729], ["Ga", 0.8333, 1.0, 0.1729], ["Ga", 0.6667, 0.1667, 0.1729], ["Ga", 0.8333, 0.5, 0.1729], ["Ga", 0.0, 0.8333, 0.1729], ["Ga", 1.0, 0.3333, 0.1729], ["N", 0.0, 0.5, 0.1872], ["N", 0.1667, 0.8333, 0.1872], ["N", 0.0, 0.0, 0.1872], ["N", 0.1667, 0.3333, 0.1872], ["N", 0.3333, 0.6667, 0.1872], ["N", 0.3333, 0.1667, 0.1872], ["N", 0.5, 0.5, 0.1872], ["N", 0.6667, 0.8333, 0.1872], ["N", 0.5, 0.0, 0.1872], ["N", 0.6667, 0.3333, 0.1872], ["N", 0.8333, 0.6667, 0.1872], ["N", 0.8333, 0.1667, 0.1872], ["Ga", 0.0, 0.5, 0.2306], ["Ga", 0.1667, 0.8333, 0.2306], ["Ga", 0.0, 0.0, 0.2306], ["Ga", 0.1667, 0.3333, 0.2306], ["Ga", 0.3333, 0.6667, 0.2306], ["Ga", 0.3333, 0.1667, 0.2306], ["Ga", 0.5, 0.5, 0.2306], ["Ga", 0.6667, 0.8333, 0.2306], ["Ga", 0.5, 0.0, 0.2306], ["Ga", 0.6667, 0.3333, 0.2306], ["Ga", 0.8333, 0.6667, 0.2306], ["Ga", 0.8333, 0.1667, 0.2306], ["N", 0.1667, 0.6667, 0.2448], ["N", 0.3333, 1.0, 0.2448], ["N", 0.1667, 0.1667, 0.2448], ["N", 0.3333, 0.5, 0.2448], ["N", 0.5, 0.8333, 0.2448], ["N", 0.5, 0.3333, 0.2448], ["N", 0.6667, 0.6667, 0.2448], ["N", 0.8333, 1.0, 0.2448], ["N", 0.6667, 0.1667, 0.2448], ["N", 0.8333, 0.5, 0.2448], ["N", 0.0, 0.8333, 0.2448], ["N", 1.0, 0.3333, 0.2448], ["H", 0.3333, 1.0, 0.2674], ["H", 0.1667, 0.1667, 0.2674], ["H", 0.3333, 0.5, 0.2674], ["H", 0.5, 0.8333, 0.2674], ["H", 0.6667, 0.6667, 0.2674], ["H", 0.6667, 0.1667, 0.2674], ["H", 0.8333, 0.5, 0.2674], ["H", 0.0, 0.8333, 0.2674], ["H", 1.0, 0.3333, 0.2674], ["O", 0.6444, 0.7917, 0.9617], ["Zr", 0.3718, 0.9857, 0.8658], ["Zr", 0.2894, 0.3945, 0.7505], ["O", 0.4698, 0.0443, 0.957], ["Zr", 0.5077, 0.3526, 0.6919], ["O", 0.6761, 0.0512, 0.7268], ["O", 0.0132, 0.5393, 0.956], ["O", 0.6429, 0.8403, 0.7652], ["O", 0.1096, 0.6775, 0.7108], ["O", 0.5311, 0.4687, 0.8497], ["O", 0.3482, 0.2036, 0.9609], ["O", 0.9208, 0.7505, 0.7148], ["O", 0.4987, 0.9648, 0.8371], ["O", 0.1539, 0.9665, 0.8567], ["O", 0.1903, 0.8544, 0.6618], ["Zr", 0.6573, 0.1678, 0.8064], ["O", 0.8421, 0.6515, 0.6616], ["O", 0.9335, 0.7677, 0.8329], ["Zr", 0.0127, 0.3659, 0.8846], ["O", 0.975, 0.2237, 0.8527], ["O", 0.6979, 0.7738, 0.7131], ["O", 0.3147, 0.4203, 0.795], ["O", 0.17, 0.3336, 0.8966], ["Zr", 0.1958, 0.6854, 0.9295], ["Zr", 0.8948, 0.5519, 0.6982], ["O", 0.7242, 0.0198, 0.808], ["O", 0.1679, 0.0118, 0.7274], ["Zr", 0.4172, 0.3063, 0.8127], ["Zr", 0.4902, 0.6734, 0.9314], ["Zr", 0.6384, 0.3394, 0.8637], ["O", 0.2836, 0.1037, 0.7941], ["O", 0.9343, 0.0134, 0.8895], ["La", 0.7078, 0.6391, 0.752], ["O", 0.242, 0.1381, 0.9075], ["O", 0.1565, 0.4844, 0.8475], ["Zr", 0.2546, 0.0113, 0.9408], ["O", 0.1829, 0.822, 0.9609], ["Zr", 0.5011, 0.9046, 0.7506], ["O", 0.8156, 0.6524, 0.9601], ["Zr", 0.8417, 0.8135, 0.6821], ["O", 0.3396, 0.6857, 0.9588], ["Zr", 0.1138, 0.1249, 0.8706], ["O", 0.8393, 0.2339, 0.9052], ["O", 0.4445, 0.4955, 0.9046], ["O", 0.9922, 0.4839, 0.6652], ["Zr", 0.0866, 0.9358, 0.809], ["O", 0.6852, 0.3696, 0.9074], ["Zr", 0.6576, 0.1534, 0.6925], ["O", 0.315, 0.2744, 0.7176], ["Zr", 0.0136, 0.3231, 0.6902], ["O", 0.5351, 0.0722, 0.8954], ["O", 0.6687, 0.802, 0.6603], ["Zr", 0.7186, 0.6483, 0.8394], ["O", 0.2348, 0.8655, 0.9052], ["O", 0.3332, 0.1882, 0.6645], ["O", 0.1665, 0.3324, 0.9589], ["O", 0.6126, 0.333, 0.8116], ["La", 0.8483, 0.8759, 0.9324], ["O", 0.3174, 0.9069, 0.7335], ["O", 0.0483, 0.0921, 0.8187], ["O", 0.1496, 0.3016, 0.664], ["Zr", 0.1566, 0.1243, 0.6921], ["Zr", 0.8448, 0.5308, 0.9324], ["O", 0.8114, 0.5394, 0.8589], ["Zr", 0.9768, 0.4225, 0.7572], ["O", 0.9983, 0.1452, 0.7109], ["O", 0.6342, 0.8189, 0.9054], ["O", 0.9262, 0.5737, 0.7512], ["O", 0.5031, 0.9962, 0.6673], ["Zr", 0.5073, 0.6728, 0.6911], ["O", 0.8258, 0.1798, 0.6654], ["Zr", 0.2928, 0.8083, 0.6903], ["O", 0.5141, 0.1923, 0.7152], ["Zr", 0.3055, 0.3305, 0.9336], ["O", 0.7332, 0.2399, 0.848], ["O", 0.6945, 0.8096, 0.8468], ["O", 0.0025, 0.9846, 0.6623], ["O", 0.2042, 0.7664, 0.8497], ["Zr", 0.1095, 0.3124, 0.8153], ["La", 0.7284, 0.0246, 0.8701], ["O", 0.3447, 0.6782, 0.6644], ["O", 0.9103, 0.723, 0.9062], ["O", 0.1359, 0.4324, 0.7266], ["Zr", 0.6594, 0.1783, 0.9336], ["O", 0.4579, 0.5432, 0.7275], ["Zr", 0.2426, 0.673, 0.8166], ["O", 0.0686, 0.9922, 0.9598], ["O", 0.0752, 0.2633, 0.7704], ["O", 0.719, 0.3517, 0.9609], ["O", 0.961, 0.8727, 0.7708], ["O", 0.2598, 0.3076, 0.8446], ["Zr", 0.0168, 0.7258, 0.8702], ["O", 0.4652, 0.499, 0.9589], ["O", 0.4972, 0.5031, 0.6649], ["O", 0.4003, 0.7745, 0.7863], ["Zr", 0.5824, 0.8065, 0.8096], ["O", 0.6384, 0.6473, 0.8004], ["O", 0.6457, 0.317, 0.6649], ["Zr", 0.3702, 0.1258, 0.7504], ["O", 0.1045, 0.502, 0.7927], ["O", 0.8252, 0.2624, 0.7787], ["La", 0.871, 0.046, 0.7605], ["O", 0.7618, 0.1123, 0.9592], ["O", 0.1533, 0.8012, 0.7879], ["Zr", 0.0886, 0.7993, 0.746], ["O", 0.5091, 0.078, 0.7723], ["O", 0.4435, 0.328, 0.7657], ["O", 0.3145, 0.6357, 0.9021], ["O", 0.4105, 0.663, 0.8363], ["O", 0.8607, 0.3515, 0.7139], ["O", 0.4395, 0.7791, 0.715], ["Zr", 0.3489, 0.5061, 0.8672], ["O", 0.6901, 0.4902, 0.7114], ["O", 0.4317, 0.1834, 0.8518], ["O", 0.0219, 0.561, 0.8984]]}, "definitions": "The barrier for holes is the channel's valence edge less the insulator's, and that for electrons is the insulator's conduction edge less the channel's. By our own rule, the glass's valence edge passes over one filled level for every 20 anions, which in oxides usually puts it 0.2 to 0.7 eV under the highest, and with nitrogen can put it further. Its conduction edge passes over up to as many empty levels that are spread over fewer than ten atoms.", "run_times": ["r²SCAN and HSE06 on the channel's crystal (4 atoms): 11 s on 16 vCPUs (Intel Xeon).", "melt, quench and vibrations of the glass with PET-MAD, 6 runs (103 atoms): 1,222 to 3,414 s each on 4 vCPUs (AMD EPYC, Intel Xeon).", "r²SCAN relaxation of the glass in the DFT code, 6 runs (103 atoms): 112 to 885 s each on 16 vCPUs (AMD EPYC, Intel Xeon).", "levels of the glass in the DFT code, once with HSE06 and twice with dielectric-dependent PBE0, 6 runs (103 atoms): 249 to 346 s each on 16 vCPUs (AMD EPYC, Intel Xeon).", "melt and quench of the insulator on the channel with PET-MAD, 10 runs (283 atoms): 774 to 5,680 s each on 16 vCPUs (AMD EPYC, Intel Xeon).", "r²SCAN relaxation of the stack in the DFT code, 10 runs (373 atoms): 333 to 715 s each on 16 vCPUs (AMD EPYC, Intel Xeon)."]}